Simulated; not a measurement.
{"formula": "Li3LaI6", "space_group": "C2", "property": "effective masses", "method": {"name": "r²SCAN+rVV10 without spin–orbit coupling or phonons, as the bare bands' conductivity masses, averaged over each edge's carriers at 300 K", "program": "The DFT code and BoltzTraP2 26.3.1"}, "notes": ["A carrier's mass is the harmonic mean over directions.", "The distance to the next band is the least at one k-point, among the states within 0.1 eV of the edge.", "A density-of-states mass gives the effective density of states at 300 K, and can lie under the conductivity mass where a band isn't parabolic.", "Spin–orbit coupling on its heavy atoms can change the masses markedly.", "Values are capped at 50 mₑ. A heavier mass is only rough, and the interpolation's noise can make it far too light.", "Coordinates of k are in the reciprocal axes of the conventional cell.", "The remaining notes are on the crystal's structure and ground state.", "The gap of a halide in r²SCAN+rVV10 is typically 25 to 35% too narrow, by our tests.", "With spin–orbit coupling a gap in r²SCAN+rVV10 is usually too narrow, so it needn't be nearer the real one than the gap without."], "caution": "Some of these results are doubtful; see the notes after them.", "structure": {"cell": {"a": 7.498, "b": 13.097, "c": 7.444, "beta": 109.73}, "sites": [["Li", "2a", 0, 0, 0], ["Li", "2a", 0, 0.3433, 0], ["Li", "2b", 0, 0.5095, 0.5], ["La", "2a", 0, 0.6691, 0], ["I", "4c", 0.2367, 0.1622, 0.2532], ["I", "4c", 0.2493, 0.4942, 0.2576], ["I", "4c", 0.2408, 0.3433, 0.7541]], "relaxed_in": "r²SCAN+rVV10", "starting_structure": "a calculated one, made by putting other elements into a structure from the Materials Project or the Crystallography Open Database and relaxing it with the learned potential PET-OMat"}, "values": {"electron_mass_mₑ": "over 50", "electron_masses_by_direction_mₑ": {"at 5° from the normal to the bc plane": "over 50", "along b": "over 50", "at 5° from c": "over 50"}, "electron_density_of_states_mass_mₑ": 34, "effective_density_of_conduction_states_at_300_K_per_cm3": 5e+21, "conduction_bottom_at": "near k = (0.65, 0, −0.4)", "distance_to_the_next_conduction_band_eV": 0.01, "hole_mass_mₑ": 1.7, "hole_masses_by_direction_mₑ": {"at 19° from the normal to the ab plane": 0.96, "at 19° from a": 2.0, "along b": 4.1}, "hole_density_of_states_mass_mₑ": 2.6, "effective_density_of_valence_states_at_300_K_per_cm3": 1.1e+20, "valence_top_at": "Γ", "distance_to_the_next_valence_band_eV": 0.0}, "ground_state": {"method": "r²SCAN+rVV10", "program": "dft", "energy_above_hull_meV_per_atom": 34, "magnetic_order": "none"}, "notes_on_the_results": {"notes": ["Electrons, whose edge lies at a point near k = (0.65, 0, −0.4): 130 mₑ at 5° from the normal to the bc plane, 160 along b and 180 at 5° from c, with a harmonic mean of 150. Their density-of-states mass, with all bands and valleys, is 34.3 mₑ. At the edge's own wavevector, the next band lies 0.06 eV higher. Among the states within 0.1 eV of the edge, that vertical distance falls to about 0.01 eV.", "HSE06 puts the conduction bottom at zone-boundary point k = (0.5, 0.5, −0.5), so the electrons' masses may differ from these.", "A check of the slopes at some points suggests that the interpolation makes the electrons about 9% too heavy."], "on_the_method": {"known_error": "We have no test on bands as narrow as its electrons', whose masses depend strongly on the functional, and whose real carriers often hop as small polarons, while in our tests the holes' masses of nine semiconductors were 13% off HSE06's."}}, "run_times": {"this_property": ["r²SCAN+rVV10 single point with band energies, 6 runs (10 atoms, 3×3×3 k-mesh): from 6 s (bands at 46 k-points) to 45 s (bands at 320 k-points) on 16 vCPUs, summing to 2.7 min.", "r²SCAN+rVV10 single point with band energies (10 atoms, 3×3×3 k-mesh, bands at 1 k-point): 16 s on 4 vCPUs (Intel Xeon).", "BoltzTraP2, band interpolation and Boltzmann transport (10 atoms, 15 bands, 616 irreducible k-points): 41 s on 4 vCPUs (AMD EPYC).", "Together these used 47 vCPU-minutes."]}}